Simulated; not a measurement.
{"title": "Ni dissolved in HfN", "series": ["Guests in HfN, between the sites", "Guests in HfN, on the Hf site", "Guests in HfN, on the N site", "Ni in conducting nitrides, between the sites", "Ni in conducting nitrides, on a metal's site", "Ni in conducting nitrides, on a non-metal's site"], "method": "Plane-wave PAW DFT in our DFT code, in a neutral periodic cell of the ideal crystal, of fixed size, at 0 K, with no zero-point energy or spin–orbit coupling. The learned potential PET-OMat-S 1.0 proposed starting structures, and gives none of the values. r²SCAN relaxed them with quicker settings: a 2×2×2 k-mesh, a smearing of 0.2 eV, coarser grids, larger cores for a host's late metals, and plane waves that fade out around 390 eV. r²SCAN's energies are single points at those structures, on a 6×6×6 mesh (interpolated from a coarser one) with that cutoff at 510 eV and a search for lower electronic and magnetic states, and are extrapolated from a smearing of 0.1 eV to none. PBEsol, RPBE and optB86b-vdW gave single points on the coarse mesh, with spin only where r²SCAN has moments and with those structures stretched to each one's own lattice, and take r²SCAN's correction for the mesh.", "definitions": "A solution energy is that of putting one guest atom in the crystal, and is positive where that costs energy. The guest comes from face-centred cubic Ni, whose atoms' moments, in μB, are 0.7 in r²SCAN, 0.6 in PBEsol, 0.7 in RPBE and 0.6 in optB86b-vdW. A removed host atom goes to a reservoir at either of two limits. Each is where the host meets that pure element (hexagonal close-packed Hf; N₂ gas) or, if that comes first, where the other element's vacancies cost nothing. Each method has its own limits, which are named as in r²SCAN. These are outer bounds, which ignore antisites, the host's other compounds and any that the guest would form. A relaxation volume is by how much the defect would swell a free crystal, from the cell's pressure. The strain energy is roughly what that swelling would take off the solution energy, and hasn't been taken off. A route's highest saddle includes the making of any vacancy, and so is its activation energy in equilibrium, along its easiest direction. Routes and sites that aren't listed aren't compared, and may be lower.", "known_errors": "These solution energies haven't been checked against measurements. Interstitials' barriers in compounds haven't been checked against measurements. In compounds, activation energies were on average 51% off the measured ones, and 9 of 10 were too high. That misses our mark for the values. In tests, a final mesh 1.6 times as dense moved 9 solution energies by 0.03 eV on average (0.9% of their size, and 0.06 eV at most). Cells of twice the size moved 15 solution energies by 0.05 eV on average (1.4% of their size, and 0.19 eV at most). VASP in our DFT code's place moved 9 solution energies by 0.01 eV on average (0.3% of their size, and 0.03 eV at most).", "host": {"name": "HfN", "structure": "rock salt", "space_group": "Fm-3m (225)", "r²SCAN lattice constants, Å": [4.526, 4.526, 4.526], "r²SCAN bulk modulus, GPa": 282, "supercell": "128 sites, at least 12.8 Å from their images", "formation energy, eV per atom": {"r²SCAN": -1.88, "PBEsol": -1.88, "RPBE": -1.46, "optB86b-vdW": -1.88}, "r²SCAN mean Bader charges, e": {"Hf": 2.02, "N": -2.02}, "r²SCAN chemical potentials, in eV from the pure elements'": {"Hf-rich (where N vacancies cost nothing)": {"Hf": -0.43, "N": -3.33}, "N-rich (where Hf vacancies cost nothing)": {"Hf": -1.31, "N": -2.44}}}, "sites": {"on the Hf site": {"solution energy, eV": {"against pure Hf": {"r²SCAN": 2.85, "PBEsol": 3.37, "RPBE": 2.66, "optB86b-vdW": 3.17}, "Hf-rich (where N vacancies cost nothing)": {"r²SCAN": 2.42, "PBEsol": 3.03, "RPBE": 2.29, "optB86b-vdW": 2.85}, "N-rich (where Hf vacancies cost nothing)": {"r²SCAN": 1.54, "PBEsol": 1.13, "RPBE": 1.53, "optB86b-vdW": 1.19}}, "agreement": "r²SCAN, PBEsol, RPBE and optB86b-vdW put its value against pure Hf from 2.66 to 3.37 eV, a spread of 25% of r²SCAN's value.", "in r²SCAN": {"guest's nearest atoms' distances, Å": {"N": [2.0, 2.02, 2.02], "Hf": [2.58, 2.59]}, "guest's Bader charge, e": 0.32, "guest's Bader volume, Å³": 11.1, "guest's moment, μB": 0.0, "relaxation volume, Å³": 0.0, "those distances in the perfect crystal, Å": {"N": [2.26, 2.26, 2.26, 2.26, 2.26, 2.26]}, "guest's distance from the site, Å": 0.78, "largest move of a host atom, Å": 0.1, "strain energy of the fixed cell, eV": 0.0, "atoms around the guest (x y z from it, Å)": "N -0.46 -1.89 -0.46; N 1.90 0.49 -0.46; N -0.46 0.49 1.90; Hf 1.81 -1.79 -0.44; Hf -0.44 -1.79 1.82; Hf 1.81 0.47 1.81; N -0.46 0.48 -2.79; N -2.79 0.48 -0.46; N -0.45 2.82 -0.45; N 1.84 -1.81 1.84; Hf -0.44 -1.74 -2.67; Hf -2.67 -1.74 -0.44; Hf 1.77 0.47 -2.67; Hf -2.67 0.47 1.77; Hf 1.77 2.70 -0.44; Hf -0.44 2.70 1.77"}}, "on the N site": {"solution energy, eV": {"against pure N": {"r²SCAN": 4.81, "PBEsol": 4.98, "RPBE": 4.09, "optB86b-vdW": 4.87}, "Hf-rich (where N vacancies cost nothing)": {"r²SCAN": 1.48, "PBEsol": 1.58, "RPBE": 1.54, "optB86b-vdW": 1.43}, "N-rich (where Hf vacancies cost nothing)": {"r²SCAN": 2.36, "PBEsol": 3.48, "RPBE": 2.31, "optB86b-vdW": 3.09}}, "agreement": "r²SCAN, PBEsol, RPBE and optB86b-vdW put its value against pure N from 4.09 to 4.98 eV, a spread of 19% of r²SCAN's value.", "in r²SCAN": {"guest's nearest atoms' distances, Å": {"Hf": [2.35, 2.35, 2.35, 2.35, 2.35, 2.35]}, "guest's Bader charge, e": -2.03, "guest's Bader volume, Å³": 16.6, "guest's moment, μB": 0.0, "relaxation volume, Å³": 10.3, "those distances in the perfect crystal, Å": {"Hf": [2.26, 2.26, 2.26, 2.26, 2.26, 2.26]}, "guest's distance from the site, Å": 0.0, "largest move of a host atom, Å": 0.09, "strain energy of the fixed cell, eV": 0.06, "atoms around the guest (x y z from it, Å)": "Hf -2.35 0.00 0.00; Hf 0.00 -2.35 0.00; Hf 2.35 0.00 0.00; Hf 0.00 2.35 0.00; Hf 0.00 0.00 2.35; Hf 0.00 0.00 -2.35; N 0.00 -2.30 -2.30; N 2.30 2.30 0.00; N 2.30 0.00 2.30; N -2.30 0.00 -2.30; N -2.30 -2.30 0.00; N 0.00 2.30 2.30; N 0.00 -2.30 2.30; N 2.30 -2.30 0.00; N 2.30 0.00 -2.30; N -2.30 2.30 0.00; N -2.30 0.00 2.30; N 0.00 2.30 -2.30"}}, "added, as an interstitial": {"solution energy, eV": {"r²SCAN": 6.08, "PBEsol": 6.45, "RPBE": 5.84, "optB86b-vdW": 6.23}, "agreement": "r²SCAN, PBEsol, RPBE and optB86b-vdW put it from 5.84 to 6.45 eV, a spread of 10% of r²SCAN's value.", "in r²SCAN": {"form": "The guest is on a site of N, 0.06 Å from its centre. An atom of N lies off the sites, 1.8 Å from the guest.", "guest's nearest atoms' distances, Å": {"N": [1.8], "Hf": [2.33, 2.33, 2.33]}, "guest's Bader charge, e": -1.42, "guest's Bader volume, Å³": 14.8, "guest's moment, μB": 0.0, "relaxation volume, Å³": 20.5, "atoms around the guest (x y z from it, Å)": "N 1.04 1.04 1.04; Hf 0.03 -2.33 0.03; Hf -2.33 0.03 0.03; Hf 0.03 0.03 -2.33; Hf 0.00 2.45 0.00; Hf 2.45 0.00 0.00; Hf 0.00 0.00 2.45; N -2.26 -2.26 0.04; N 0.04 -2.26 -2.26; N -2.26 0.04 -2.26; N 0.04 -2.25 2.34; N -2.25 0.04 2.34; N -2.25 2.34 0.04; N 2.34 -2.25 0.04; N 0.04 2.34 -2.25; N 2.34 0.04 -2.25", "strain energy of the fixed cell, eV": 0.25}}}, "compared": {"Hf-rich (where N vacancies cost nothing)": {"lowest of these sites": {"r²SCAN": "N site", "PBEsol": "N site", "RPBE": "N site", "optB86b-vdW": "N site"}, "each route's highest saddle over the guest on its lowest site, or in a pair with a vacancy where that lies lower, eV": {"as an interstitial": {"r²SCAN": 5.58, "PBEsol": 5.5, "RPBE": 5.28, "optB86b-vdW": 5.56}, "by Hf vacancies": {"r²SCAN": 4.83, "PBEsol": 6.38, "RPBE": 4.26, "optB86b-vdW": 6.06}, "by N vacancies": {"r²SCAN": 3.29, "PBEsol": 3.07, "RPBE": 3.06, "optB86b-vdW": 3.14}}, "such a pair's depth under the lowest site, with its vacancy paid for and with no clusters, eV": {"on N sites": {"r²SCAN": 0.09, "PBEsol": 0.11, "RPBE": 0.1, "optB86b-vdW": 0.12}}, "lowest of these routes": {"r²SCAN": "by N vacancies", "PBEsol": "by N vacancies", "RPBE": "by N vacancies", "optB86b-vdW": "by N vacancies"}}, "N-rich (where Hf vacancies cost nothing)": {"lowest of these sites": {"r²SCAN": "Hf site", "PBEsol": "Hf site", "RPBE": "Hf site", "optB86b-vdW": "Hf site"}, "each route's highest saddle over the guest on its lowest site, or in a pair with a vacancy where that lies lower, eV": {"as an interstitial": {"r²SCAN": 5.43, "PBEsol": 5.84, "RPBE": 5.21, "optB86b-vdW": 5.68}, "by Hf vacancies": {"r²SCAN": 2.91, "PBEsol": 2.93, "RPBE": 2.66, "optB86b-vdW": 2.87}, "by N vacancies": {"r²SCAN": 4.92, "PBEsol": 7.2, "RPBE": 4.53, "optB86b-vdW": 6.59}}, "such a pair's depth under the lowest site, with its vacancy paid for and with no clusters, eV": {"on Hf sites": {"r²SCAN": -0.03, "PBEsol": -0.01, "RPBE": 0.03, "optB86b-vdW": -0.01}}, "lowest of these routes": {"r²SCAN": "by Hf vacancies", "PBEsol": "by Hf vacancies", "RPBE": "by Hf vacancies", "optB86b-vdW": "by Hf vacancies"}}}, "run_times": ["r²SCAN relaxation of the perfect supercell, in our DFT code (128 atoms): 129 s on 16 vCPUs (AMD EPYC).", "r²SCAN single points at the full cutoff, on the fine mesh with a search for lower electronic states, and on the coarse mesh, in our DFT code, 5 runs (128 to 129 atoms): 49 to 65 s each on one H100.", "single points in PBEsol, RPBE, optB86b-vdW, in our DFT code, 4 runs (128 to 129 atoms): 206 to 1,398 s each on 8 vCPUs (AMD EPYC).", "relaxations of a reference crystal or molecule in each functional, in our DFT code, 8 runs (1 to 2 atoms): 7 to 22 s each on 8 vCPUs (AMD EPYC).", "a search for single sites' forms with the learned potential PET-OMat-S 1.0, which only proposes structures, 2 runs (128 atoms): 66 to 120 s each on 4 vCPUs (AMD EPYC).", "r²SCAN relaxations of one site, in our DFT code, 2 runs (128 atoms): 496 to 593 s each on 8 vCPUs (AMD EPYC).", "r²SCAN single points at the full cutoff, on the fine mesh with a search for lower electronic states, and on the coarse mesh, in our DFT code (128 atoms): 778 s on 32 vCPUs (AMD EPYC).", "a search for forms and paths with the learned potential PET-OMat-S 1.0, which only proposes structures (129 atoms): 417 s on 8 vCPUs (AMD EPYC).", "a stretch of the search for the lowest path, which is many r²SCAN relaxations and elastic bands, in our DFT code, 2 runs (129 atoms): 2,177 to 3,269 s each on 16 vCPUs (AMD EPYC).", "single points in HSE06, in our DFT code (129 atoms): 97 s on one H200."]}